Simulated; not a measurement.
{"reaction": "Pb(OtBu)2 → Pb(OH)(OtBu) + Me2C=CH2", "what": "Loss of an alkene from OtBu in bis(tert-butoxo)lead, in the gas", "ligands": {"OtBu": "tert-butoxo", "OH": "hydroxo"}, "about": "Each species is calculated as one uncharged molecule in vacuum, in its lowest form found, whatever its form in a real solid, liquid or vapour. Molecules are chosen to fill series, and some have never been made.", "series": ["Loss of an alkene from OtBu in M(OtBu)2, in the gas", "Loss of an alkene from X in PbX2, in the gas"], "method": {"program": "The DFT code, in Gaussian basis sets, with all electrons and scalar relativity (X2C).", "structures": "Shapes, conformers and spins were searched with the learned potential OrbMol-v2. The lowest few of each spin were then relaxed in PBE0-D3(BJ), which also gave the harmonic vibrations. That used x2c-TZVPPall on C and H, and the energies' basis on other atoms.", "energies": "Single points on those structures, each with a search for lower electronic states, in x2c-TZVPPall (quadruple zeta from K on) with added diffuse functions, and with no counterpoise correction. Open shells are unrestricted, and so is a singlet where that lowers it. Each species has the spin that is lowest in ωB97M-V, which is the main method. ωB97M(2) is a double hybrid.", "CCSD(T)": "On restricted Hartree–Fock orbitals, in x2c-TZVPPall, plus MP2's change on going to x2c-QZVPPall with added diffuse functions. Hf to Hg instead have cc-pwCVTZ-PP and cc-pwCVQZ-PP, with core potentials. The valence is correlated, with any shells just under it, and the rest is frozen. It isn't extrapolated to a complete basis.", "thermal_terms": "An ideal gas at 1 bar, of rigid rotors with PBE0-D3(BJ)'s unscaled harmonic vibrations. The entropy of modes under about 100 cm⁻¹ is damped by Grimme's formula. Only one conformer counts, so entropies and free energies of floppy molecules are rough. All the methods share these terms, and the spin–orbit shift.", "charges_and_bond_orders": "Intrinsic charges and spin populations come from the DFT code's own form of intrinsic atomic orbitals, and bond orders are Wiberg–Mayer indices in similar orbitals.", "spin_orbit_coupling": "Its shift is that of self-consistent two-component PBE0, in a triple-zeta basis with spin–orbit core potentials on heavy atoms. A light degenerate radical has its first-order lowering instead, and a free F, Cl or Br atom has its hydride's shift plus that lowering (an atom's from the DFT code's built-in PBE atom)."}, "check_against_measurements": "This kind of step is unchecked, as the check had no such case. On 16 measured enthalpies of reductive elimination (of H2, CH4, SiH4 or a halogen, mostly from groups 13 and 14), ωB97M-V is off by a mean of 11 kJ/mol (3.7%), and passes the marks that were set beforehand.", "check_of_the_search": "Of 139 random reactions that were searched again, with 2.5 times the effort and other random starts, 0 of 263 species and 2 of 32 saddles came out over 4 kJ/mol lower. The largest fall in a barrier was 41 kJ/mol (13%). The reaction enthalpies moved by a mean of 0.1 kJ/mol (0.04%). That leaves out 1 whose repeat hadn't ended.", "products_less_reactants": {"enthalpy_at_298_K_kJ_per_mol": {"ωB97M-V": 59.2, "PBE0-D3(BJ)": 63.7, "r²SCAN-D4": 60.5, "ωB97M(2)": 63.4, "CCSD(T)": 60.8}, "agreement": "The 5 values agree on its sign. They span 5 kJ/mol, or 8% of ωB97M-V's.", "its_parts_kJ_per_mol": {"ωB97M-V electronic energy": 68.6, "spin–orbit shift": -0.4, "PBE0-D3(BJ) zero-point energy": -10.8, "heating to 298 K": 1.7}, "PBE0-D3(BJ)_entropy_at_298_K_J_per_mol_K": 188, "ωB97M-V_Gibbs_energy_at_1_bar_kJ_per_mol": {"298 K": 3, "500 K": -37, "700 K": -77}, "D3(BJ)_dispersion's_part_of_PBE0's_value_kJ_per_mol": 17.2}, "barrier": {"path": "One step, in the reactant's spin, in which a hydrogen moves from the alkyl group's second carbon to the ligand's donor atom, whose bond to that group breaks. No other mechanism was searched, and one may be faster.", "search": "It's the lowest found in 40 tries with the learned potential OrbMol-v2, refined in PBE0-D3(BJ). Only the potential's own saddle, which lies close by, was followed downhill to both sides.", "check_against_measurements": "This kind of step is unchecked, as the check had no such case. A check on 9 measured activation energies (of β-hydride elimination from alkyls of B, Al and Ga, and of the decay of SiH4, Si2H6 and GeH4) missed its marks, as only 5 gave a saddle in PBE0. With ωB97M-V added for such saddles, 9 of the same cases give one, and ωB97M-V is off by a mean of 10 kJ/mol (6.3%), and most on Si2H6, whose saddle lies under its products. Its changes between like molecules are 83% off, and too few are clear for a verdict.", "from_the_separate_reactants_to_the_saddle_without_tunnelling": {"enthalpy_at_298_K_kJ_per_mol": {"ωB97M-V": 243.2, "PBE0-D3(BJ)": 234.1, "r²SCAN-D4": 218.6, "ωB97M(2)": 241.0, "CCSD(T)": 245.0}, "agreement": "The 5 values agree on its sign. They span 26 kJ/mol, or 11% of ωB97M-V's.", "its_parts_kJ_per_mol": {"ωB97M-V electronic energy": 265.7, "spin–orbit shift": -2.6, "PBE0-D3(BJ) zero-point energy": -21.0, "heating to 298 K": 1.1}, "PBE0-D3(BJ)_entropy_at_298_K_J_per_mol_K": 8, "ωB97M-V_Gibbs_energy_at_1_bar_kJ_per_mol": {"298 K": 241, "500 K": 239, "700 K": 238}, "D3(BJ)_dispersion's_part_of_PBE0's_value_kJ_per_mol": -0.2}, "saddle_in_PBE0-D3(BJ)": {"imaginary_wavenumber_cm⁻¹": 1809, "breaking": [{"bond": "C–H", "length_Å": 1.358, "order": 0.42}, {"bond": "O–C", "length_Å": 1.978, "order": 0.39}], "forming": [{"bond": "O–H", "length_Å": 1.268, "order": 0.38}], "moving_hydrogen's_intrinsic_charge_e": 0.33, "centre's_intrinsic_charge_e": 0.89, "atoms_Å": "Pb 0.000 0.000 0.000; C 0.203 -4.263 1.304; C -0.668 -3.264 1.804; C -0.365 -2.583 3.094; C -2.084 -3.205 1.344; O 0.149 -1.976 0.545; H 1.034 -4.570 1.929; H 0.557 -3.175 0.571; H -0.217 -5.023 0.655; H -0.794 -3.187 3.902; H -0.810 -1.589 3.127; H 0.709 -2.515 3.260; H -2.480 -2.193 1.425; H -2.674 -3.868 1.987; H -2.178 -3.559 0.318; C -2.978 1.905 0.466; C -2.253 1.403 1.713; C -1.303 2.482 2.230; C -3.271 1.055 2.793; O -1.543 0.223 1.426; H -3.590 2.785 0.680; H -2.260 2.182 -0.312; H -3.627 1.120 0.073; H -0.756 2.109 3.098; H -1.840 3.387 2.522; H -0.579 2.758 1.458; H -3.942 0.273 2.433; H -2.758 0.681 3.681; H -3.869 1.924 3.076"}}, "rates": {"method": "Transition-state theory for this one path, with no tunnelling or recrossing. It's capped where the step or its reverse would outrun the collisions of hard spheres 5 Å across. It's the forward rate alone, in the high-pressure limit, so a small molecule at a reactor's pressure can be far slower, and a surface far faster. The rates aren't checked against measurements, and an error of 10 kJ/mol changes one 8-fold at 300 °C. The methods share their entropies, whose error can be tenfold too, and isn't in the spread.", "200 °C": {"log10_of_the_rate_per_s": {"ωB97M-V": -13.5, "PBE0-D3(BJ)": -12.5, "r²SCAN-D4": -10.7, "ωB97M(2)": -13.2, "CCSD(T)": -13.7}, "spread_across_methods_in_powers_of_ten": 2.9, "in_ωB97M-V": {"set_by": "the saddle", "ΔH_kJ_per_mol": 244, "log10_of_the_prefactor_of_exp(−ΔH/RT)_per_s": 13.5}}, "300 °C": {"log10_of_the_rate_per_s": {"ωB97M-V": -8.7, "PBE0-D3(BJ)": -7.9, "r²SCAN-D4": -6.5, "ωB97M(2)": -8.5, "CCSD(T)": -8.9}, "spread_across_methods_in_powers_of_ten": 2.4, "in_ωB97M-V": {"set_by": "the saddle", "ΔH_kJ_per_mol": 244, "log10_of_the_prefactor_of_exp(−ΔH/RT)_per_s": 13.6}}, "400 °C": {"log10_of_the_rate_per_s": {"ωB97M-V": -5.3, "PBE0-D3(BJ)": -4.6, "r²SCAN-D4": -3.4, "ωB97M(2)": -5.2, "CCSD(T)": -5.5}, "spread_across_methods_in_powers_of_ten": 2.0, "in_ωB97M-V": {"set_by": "the saddle", "ΔH_kJ_per_mol": 244, "log10_of_the_prefactor_of_exp(−ΔH/RT)_per_s": 13.6}}}, "species": [{"species": "Pb(OtBu)2", "name": "bis(tert-butoxo)lead", "formula": "C8H18O2Pb", "spin": "singlet", "spins_tried": ["singlet", "triplet"], "starts_relaxed": {"by the learned potential": 38, "by DFT, until clearly higher": 3}, "in_PBE0-D3(BJ)": {"bonds_to_the_centre": [{"ligand": "OtBu", "count": 1, "distances_Å": {"Pb–O": 2.067}, "bond_order": 0.88, "relaxed_force_constant_N_per_m": 250, "ligand's_intrinsic_charge_e": -0.47}, {"ligand": "OtBu", "count": 1, "distances_Å": {"Pb–O": 2.103}, "bond_order": 0.77, "relaxed_force_constant_N_per_m": 219, "ligand's_intrinsic_charge_e": -0.49}], "angles_degrees": {"O–Pb–O": [96]}, "centre's_charge_e": {"intrinsic": 0.94, "Bader": 1.24}, "dipole_moment_D": 2.7, "highest_filled_level_eV": -6.94, "orbital_gap_eV": 4.94, "zero_point_energy_kJ_per_mol": 655.5, "entropy_at_298_K_J_per_mol_K": 522, "strongest_harmonic_infrared_bands_[cm⁻¹,km/mol]": [[983, 312], [1215, 243], [1226, 98], [1382, 86], [3129, 165]], "atoms_Å": "Pb 0.000 0.000 0.000; C 1.893 -2.706 1.606; C 2.562 -1.861 0.526; C 3.437 -2.739 -0.360; C 3.399 -0.757 1.163; O 1.579 -1.295 -0.322; H 2.638 -3.199 2.234; H 1.272 -3.476 1.143; H 1.268 -2.076 2.240; H 4.228 -3.218 0.221; H 3.897 -2.138 -1.146; H 2.832 -3.515 -0.832; H 3.851 -0.139 0.384; H 4.201 -1.177 1.774; H 2.772 -0.130 1.798; C 0.154 0.859 4.330; C -0.450 1.025 2.940; C -1.903 0.555 2.949; C -0.379 2.490 2.517; O 0.316 0.227 2.067; H -0.386 1.450 5.073; H 0.120 -0.191 4.626; H 1.197 1.176 4.321; H -2.360 0.691 1.964; H -2.503 1.113 3.670; H -1.949 -0.505 3.207; H 0.663 2.812 2.468; H -0.832 2.631 1.530; H -0.909 3.138 3.218"}}, {"species": "Pb(OH)(OtBu)", "name": "(tert-butoxo)(hydroxo)lead", "formula": "C4H10O2Pb", "spin": "singlet", "spins_tried": ["singlet", "triplet"], "starts_relaxed": {"by the learned potential": 38, "by DFT, until clearly higher": 6}, "in_PBE0-D3(BJ)": {"bonds_to_the_centre": [{"ligand": "OH", "count": 1, "distances_Å": {"Pb–O": 2.07}, "bond_order": 0.88, "relaxed_force_constant_N_per_m": 265, "ligand's_intrinsic_charge_e": -0.49}, {"ligand": "OtBu", "count": 1, "distances_Å": {"Pb–O": 2.094}, "bond_order": 0.8, "relaxed_force_constant_N_per_m": 235, "ligand's_intrinsic_charge_e": -0.48}], "angles_degrees": {"O–Pb–O": [89]}, "centre's_charge_e": {"intrinsic": 0.97, "Bader": 1.24}, "dipole_moment_D": 3.1, "highest_filled_level_eV": -7.13, "orbital_gap_eV": 5.09, "zero_point_energy_kJ_per_mol": 361.4, "entropy_at_298_K_J_per_mol_K": 420, "strongest_harmonic_infrared_bands_[cm⁻¹,km/mol]": [[443, 84], [543, 109], [989, 125], [1223, 158], [3133, 89]], "atoms_Å": "Pb 0.000 0.000 0.000; O 1.454 -1.103 0.977; H 1.774 -1.793 0.388; C 0.095 -2.242 -3.802; C -0.435 -1.123 -2.914; C -1.936 -1.300 -2.699; C -0.158 0.230 -3.566; O 0.248 -1.218 -1.685; H -0.086 -3.208 -3.330; H -0.388 -2.236 -4.782; H 1.171 -2.127 -3.942; H -2.482 -1.295 -3.645; H -2.130 -2.247 -2.193; H -2.337 -0.489 -2.083; H -0.555 1.043 -2.949; H 0.917 0.375 -3.678; H -0.623 0.306 -4.551"}}, {"species": "Me2C=CH2", "name": "isobutene", "formula": "C4H8", "smiles": "C=C(C)C", "spin": "singlet"}], "run_times": ["search over shapes, conformers and spins, with the learned potential OrbMol-v2, 3 runs (12 to 29 atoms): 18 to 226 s each on 4 vCPUs (AMD EPYC, Intel Xeon).", "PBE0-D3(BJ) relaxations and vibrations, in the DFT code (29 atoms): 547 s on 16 vCPUs (AMD EPYC).", "single points in four functionals, with PBE0's charges and bond orders, in the DFT code, 2 runs (29 atoms): 188 to 219 s each on 16 vCPUs (AMD EPYC).", "PBE0-D3(BJ) relaxations and vibrations, in the DFT code (17 atoms): 614 s on 8 vCPUs (AMD EPYC).", "single points in four functionals, with PBE0's charges and bond orders, in the DFT code (17 atoms): 176 s on 8 vCPUs (AMD EPYC).", "PBE0-D3(BJ) relaxations and vibrations, in the DFT code (12 atoms): 16 s on 4 vCPUs (AMD EPYC).", "single points in four functionals, with PBE0's charges and bond orders, in the DFT code (12 atoms): 53 s on 4 vCPUs (AMD EPYC).", "PBE0 single points without and with spin–orbit coupling, in the DFT code, 3 runs (17 to 29 atoms): 15 to 50 s each on 8 vCPUs (AMD EPYC, Intel Xeon).", "CCSD(T) in a triple-zeta basis, and MP2 in a quadruple-zeta one, in the DFT code, 2 runs (29 atoms): 54 to 56 s each on one H200.", "CCSD(T) in a triple-zeta basis, and MP2 in a quadruple-zeta one, in the DFT code (17 atoms): 302 s on 16 vCPUs (AMD EPYC).", "PBE0 single points without and with spin–orbit coupling, in the DFT code (12 atoms): 4 s on 4 vCPUs (AMD EPYC).", "CCSD(T) in a triple-zeta basis, and MP2 in a quadruple-zeta one, in the DFT code (12 atoms): 16 s on 8 vCPUs (AMD EPYC).", "search for the saddle point, with the learned potential OrbMol-v2 (29 atoms): 937 s on 4 vCPUs (AMD EPYC).", "PBE0-D3(BJ) saddle search and vibrations, in the DFT code (29 atoms): 384 s on 16 vCPUs (AMD EPYC)."]}